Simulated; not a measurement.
{"formula": "MoO3", "space_group": "Pnma", "property": "point defect", "of": {"defect": "F on O's site", "site": ["O", "4c", 0.0889, 0.25, 0.5206]}, "method": {"name": "DD-RSH-CAM supercell at one k-point, with the atoms relaxed from where r²SCAN+rVV10 left them after a search in PBEsol, and corrected for its size, with r²SCAN+rVV10's changes of energy in a larger supercell of 256 atoms", "program": "VASP 6.6.1, with our DFT code for the band gap and the permittivities, and pydefect 0.10.1 for the correction", "known_error": "Seventeen donors' levels were 0.19 eV from measured ones on average, but the six deeper than 0.1 eV were 0.4 off and the worst 1.7; those tests had no larger supercell and no relaxation in the hybrid."}, "notes": ["Only the nearest neighbours are listed, so longer bonds may be left out. An element's sites are numbered in the order in which the structure lists them.", "The remaining notes are on the crystal's structure and ground state.", "A real form can lie above another if it is made at high pressure or temperature. DFT can also misrank two forms, as r²SCAN puts rutile above anatase, and hcp Co above bcc.", "The gap in r²SCAN+rVV10 is typically 20 to 30% too narrow, by our tests."], "caution": "Some of these results are doubtful; see the notes after them.", "values": {"host_band_gap_eV": 4.67, "stable_charges": [1, 0, -1], "further_charges_may_be_stable": true, "transition_levels": [{"charges": "+1/0", "above_valence_band_eV": 2.88, "below_conduction_band_eV": 1.79}, {"charges": "0/-1", "above_valence_band_eV": 4.0, "below_conduction_band_eV": 0.67}], "capture_of_a_carrier": {"charge_before": 0, "captures": "hole", "zero_phonon_line_eV": 2.88, "relaxation_energy_eV": 0.7, "mean_phonon_energy_meV": 95, "huang_rhys_factor": 7.4, "classical_barrier_to_nonradiative_capture_eV": 1.69, "emission_peak_if_radiative_eV": 2.18, "emission_width_at_300_K_eV": 0.62}}, "structure": {"cell": {"a": 13.767, "b": 3.677, "c": 3.906}, "sites": [["Mo", "4c", 0.105, 0.25, 0.0779], ["O", "4c", 0.0889, 0.25, 0.5206], ["O", "4c", 0.2256, 0.25, 0.0345], ["O", "4c", 0.4338, 0.25, 0.4999]], "relaxed_in": "r²SCAN+rVV10", "starting_structure": "a measured one from the Crystallography Open Database"}, "ground_state": {"method": "r²SCAN+rVV10", "program": "our DFT code", "energy_above_hull_meV_per_atom": 24, "magnetic_order": "none"}, "notes_on_the_results": {"notes": ["Charges from +1 to −1 were calculated, in a supercell of 128 atoms whose images lie 10.7 Å apart. There, at one mean-value k-point, away from Γ, VASP relaxed 23 defect structures with PBEsol, and then, with r²SCAN+rVV10, the best at each charge that the defect held. A relaxation stops, often at its first step in the second functional, once it is predicted to gain under 4 meV more in the first or 8 meV in the second, and that gain is counted. One that runs out of steps may have up to 50 meV left. The size correction (after Kumagai and Oba) uses a static permittivity of 7 to 29 by axis. Each of three sites of O had its own search through the charges. The numbers here are for the site O1, on which the defect costs least in r²SCAN+rVV10, to within 0.05 eV, at a charge of 0.", "VASP then relaxed the perfect cell and four of the defect's structures in DD-RSH-CAM, on the same lattice but without dispersion forces. The perfect cell's atoms moved by up to 0.11 Å, which gained 3.12 eV, and the defect's structures were given the same moves beforehand. The valence-band top is the perfect cell's highest level, moved by r²SCAN's step from its k-point to the true top. The gap of 4.67 eV is DD-RSH-CAM's by our DFT code on r²SCAN's structure, plus the 0.50 eV by which relaxing widened it at the cell's k-point. DD-RSH-CAM's share of exact exchange falls from 100% at short range to 20% at long range, which is the inverse of the crystal's electronic permittivity, and is half way between at 0.3 Å. Where a band edge is made of d levels whose shell isn't full, DD-RSH-CAM's gap can be far too wide: by 1 to 3 eV in the monoxides from MnO to NiO (Liu et al., 2020, J. Phys.: Condens. Matter 32, 015502). In our tests it is 0.7 eV too wide in TiO₂, whose shell is empty, and in LiCoO₂, whose cobalt has no moment, it is 6.5 eV where HSE06 gives 4.2.", "With r²SCAN+rVV10, VASP also relaxed the states that are stable or nearly so in a larger supercell, of 256 atoms whose images lie 15.6 Å apart, and corrected them likewise. That changed their energies by −0.02 eV at +1 and +0.07 eV at 0. DD-RSH-CAM wasn't run in that cell, and its energies at those charges are given the same changes.", "As the Fermi level rises through the gap, the defect's charge goes from +1 to 0, then −1. (+1/0) lies 2.88 eV above the valence-band top and 1.79 eV below the conduction-band bottom. (0/−1) lies 4.00 eV above the valence-band top and 0.67 eV below the conduction-band bottom.", "Counting from the valence-band top, the study from r²SCAN+rVV10's energies, in HSE06's gap of 3.3 eV, has (+1/0) at 2.04 eV. That puts (+1/0) 1.23 eV below HSE06's conduction-band bottom. That study's energy at a charge of 0 isn't plain r²SCAN's, whose self-interaction tends to spread a carrier. The trapped electron's energy is taken from its orbital, as calculated in the same structure without that carrier. Not all of that study's levels are settled.", "At a charge of +1, it has 2 Mo at 1.94 to 2.34 Å, where O had 2 Mo at 1.70 to 2.23 Å. At a charge of 0, with one unpaired electron and 58% of the atoms' spin on one Mo, it has 2 Mo at 2.02 to 2.30 Å, where O had 2 Mo at 1.70 to 2.23 Å. At a charge of −1, it has 2 Mo at 2.09 to 2.26 Å, where O had 2 Mo at 1.70 to 2.23 Å.", "The defect's own relaxation in DD-RSH-CAM gained 0.04 eV at +1, 0.14 eV at 0 and 0.23 eV at −1. With self-interaction taken out, the study in r²SCAN traps an electron 1.23 eV from the conduction-band bottom, at a charge of 0. Methods can differ by half an eV or more on such a carrier, even on one structure.", "At a charge of 0 the defect can capture a hole from the valence-band top, which frees 2.88 eV. The atoms then move, by 2.0 amu^½ Å in mass-weighted distance, and give 0.70 eV to phonons, so the emission peaks at 2.18 eV. Of that relaxation, 0.10 eV is the correction for the cell's size, mostly for the ions' polarisation beyond it. The motion and its forces are only those within the cell. By the forces that set off that motion, the phonons' mean energy is 95 meV, and so the Huang–Rhys factor is 7.4. That makes the band 0.61 eV wide at half its height in the cold, and 0.62 eV at 300 K. The two states' parabolas cross 1.7 eV up, which is the classical barrier to capture without light. Any error in DD-RSH-CAM's gap passes into these energies. Stiff modes rule the phonons' mean energy, so the Huang–Rhys factor is a lower bound. This hybrid's light wasn't checked against measurement.", "At a charge of −1 the extra electrons spread widely from each of the search's usual starting structures that settled in PBEsol, whose conduction band lies too low. So three distorted starting structures were relaxed again at a k-point where that band lies 0.24 eV higher. None gave a settled structure with those electrons localised in the gap. A DX centre isn't ruled out.", "The levels on the other sites are only for information, and are from r²SCAN+rVV10's energies in the first supercell, counted from HSE06's valence-band top. On O2 it costs 0.35 eV more in mid-gap, and has (+1/0) at 2.15 eV. On O3 it costs 0.63 eV more in mid-gap, and has (+1/0) at 2.59 eV.", "No starting structure put a second electron into the first one's distortion, so a state with two may lie lower than any here, which would deepen its level or add one.", "The remaining notes are on the crystal's structure and ground state.", "The crystal lies 24 meV per atom above another structure of this formula, in space group P2_1/c."]}, "run_times": {"this_property": ["Our DFT code, r²SCAN DFPT permittivity and Born charges with their ground state (16 atoms, 50 k-points, further k-points of its own for the field's response): 13 s on 16 vCPUs (AMD EPYC).", "Our DFT code, RPA@r²SCAN dielectric matrix at one q-point with its ground state (16 atoms, 4 k-points, 825 empty bands, 150 eV screening cutoff): 14 s on 16 vCPUs (AMD EPYC).", "Our DFT code, DD-RSH-CAM single point (16 atoms, 50 k-points): 38 s on 16 vCPUs (AMD EPYC).", "Our DFT code, DD-RSH-CAM's screened stand-in single point with band energies (16 atoms, 50 k-points, bands at 5 k-points): 81 s on 16 vCPUs (AMD EPYC).", "Our DFT code, r²SCAN single point, 2 runs (16 atoms): 12 s (50 k-points) and 14 s (196 k-points) on 4 vCPUs (Intel Xeon).", "Our DFT code, r²SCAN single point with band energies, 3 runs (16 atoms): from 7 s (50 k-points, bands at 8 k-points) to 12 s (120 k-points, bands at 4 k-points) on 4 vCPUs, summing to 29 s.", "Our DFT code, HSE06 single point with band energies (16 atoms, 50 k-points, bands at 5 k-points): 41 s on 16 vCPUs (AMD EPYC).", "Our DFT code, r²SCAN DFPT Γ-point phonons, permittivity and Born charges with their ground state (16 atoms, 50 k-points, further k-points of its own for the field's response): 2.6 min on 4 vCPUs (Intel Xeon Platinum 8488C).", "pydefect, finite-size charge corrections, 47 runs: 2 to 9 s each on 4 vCPUs, summing to 3.0 min.", "Its runs, timed or not, include those on the perfect crystal, and the semilocal search for the defect's structures."]}}